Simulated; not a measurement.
{"formula": "C10H8CoN2S2", "space_group": "C2/c", "property": "electric field gradients and quadrupole couplings", "method": {"name": "r²SCAN+rVV10", "program": "dft", "known_error": "In our tests on 74 crystals, none a known magnet or with a U, 83 quadrupole couplings lay typically 10% from the measured ones, but small ones can be far off, and in four salts with nearly degenerate d orbitals Fe's Mössbauer splittings were mostly 1.6 to 3 times too large."}, "notes": ["The gradients are for atoms at rest. Vzz is the tensor's principal value of largest size. A coupling is the size of eQVzz/h, for the isotope's tabulated quadrupole moment Q (Stone, IAEA, INDC(NDS)-0833, 2021). A site's number counts its element's sites in the structure's order.", "The gradients are those of the magnetic state, whose order, uneven filling of the orbitals or slight distortion can give a site a gradient or an asymmetry that the structure's symmetry forbids. Where it makes a site's atoms differ, the largest is given. An NQR line leaves out the hyperfine field of that order, which would split it.", "Our tests had no ²H, and no ¹⁴N in a molecule. Where water or a CH₃, NH₃ or NH₄ group turns, a measured coupling is an average, and can be far smaller.", "The remaining notes are on the crystal's structure and ground state.", "Without a U, the gap in r²SCAN+rVV10 of a compound with moments on an open d shell can be several times too narrow.", "r²SCAN+rVV10 can choose the wrong magnetic order, or give one to a crystal that really has none."], "caution": "Some of these results are doubtful; see the notes after them.", "structure": {"cell": {"a": 10.443, "b": 10.743, "c": 9.808, "beta": 99.33}, "sites": [["N", "8f", 0.1449, -0.0103, 0.3195], ["H", "8f", 0.0927, 0.4703, 0.4362], ["H", "8f", 0.078, 0.1116, 0.1603], ["H", "8f", 0.2472, 0.2365, 0.7812], ["H", "8f", 0.228, 0.1149, 0.9884], ["Co", "4e", 0, 0.872, 0.25], ["C", "8f", 0.1499, 0.3406, 0.6048], ["C", "8f", 0.1629, 0.4484, 0.527], ["C", "8f", 0.1539, 0.0954, 0.2479], ["C", "8f", 0.2476, 0.3196, 0.7188], ["C", "8f", 0.2361, -0.0295, 0.4314], ["S", "8f", -0.0193, 0.2408, 0.9388]], "relaxed_in": "r²SCAN+rVV10", "starting_structure": "a measured one from the Crystallography Open Database"}, "values": {"sites": {"N": {"Vzz_1e21_V_per_m2": -5.25, "asymmetry": 0.18, "isotope": "14N", "quadrupole_coupling_size_MHz": 2.6, "highest_NQR_line_MHz": 2.06}, "H1": {"Vzz_1e21_V_per_m2": 2.88, "asymmetry": 0.06, "isotope": "2H", "quadrupole_coupling_size_MHz": 0.199, "highest_NQR_line_MHz": 0.152}, "H2": {"Vzz_1e21_V_per_m2": 2.72, "asymmetry": 0.08, "isotope": "2H", "quadrupole_coupling_size_MHz": 0.188, "highest_NQR_line_MHz": 0.145}, "H3": {"Vzz_1e21_V_per_m2": 2.91, "asymmetry": 0.07, "isotope": "2H", "quadrupole_coupling_size_MHz": 0.201, "highest_NQR_line_MHz": 0.154}, "H4": {"Vzz_1e21_V_per_m2": 2.82, "asymmetry": 0.07, "isotope": "2H", "quadrupole_coupling_size_MHz": 0.195, "highest_NQR_line_MHz": 0.15}, "Co": {"Vzz_1e21_V_per_m2": 3.96, "asymmetry": 0.72, "Vzz_axis": "at 76° to its shortest bond (to N)", "isotope": "59Co", "quadrupole_coupling_size_MHz": 40.3, "highest_NQR_line_MHz": 8.15}, "C1": {"Vzz_1e21_V_per_m2": 3.13, "asymmetry": 0.79}, "C2": {"Vzz_1e21_V_per_m2": 2.4, "asymmetry": 0.15}, "C3": {"Vzz_1e21_V_per_m2": 2.9, "asymmetry": 0.93}, "C4": {"Vzz_1e21_V_per_m2": 2.34, "asymmetry": 0.2}, "C5": {"Vzz_1e21_V_per_m2": 2.74, "asymmetry": 0.91}, "S": {"Vzz_1e21_V_per_m2": 18.0, "asymmetry": 0.22, "isotope": "33S", "quadrupole_coupling_size_MHz": 30.2, "highest_NQR_line_MHz": 15.2}}}, "ground_state": {"method": "r²SCAN+rVV10", "program": "dft", "energy_above_hull_meV_per_atom": 228, "magnetic_order": "antiferromagnetic"}, "notes_on_the_results": {"notes": ["By Löwdin's projections, Co's d orbitals hold 7.42 electrons, and dxy + dx²−y² − (dxz + dyz)/2 − dz² is +0.11, with z along the axis of Vzz. These counts move charge from anions to cations, so they compare only between sites with like neighbours, and to about 0.03 electron. A positive imbalance makes Vzz more positive, but uneven p orbitals, which aren't counted, often outweigh it.", "Where the asymmetry is near 1, Vzz's sign and axis say little.", "The remaining notes are on the crystal's structure and ground state.", "The crystal's relaxation moved far from the starting structure.", "Its volume ends 10% smaller and its cell's c ends 15% shorter than in the measured structure from which it began. The calculation leaves out thermal and zero-point expansion."]}, "run_times": {"this_property": ["r²SCAN+rVV10 single point with electric field gradients (92 atoms, 36 k-points, spin-polarised): 2.2 min on 16 vCPUs (AMD EPYC).", "r²SCAN+rVV10 single point (92 atoms, 36 k-points, spin-polarised): 2.5 min on 16 vCPUs (AMD EPYC).", "Together these used 75 vCPU-minutes."]}}